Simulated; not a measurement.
{"material": "I222 Ag₂BaSnSe₄(001) on Pnma GeSe(100)", "family": "junctions of semiconductors and insulators", "design": {"substrate": "GeSe", "film": "Ag2BaSnSe4", "fit": 1}, "method": "One abrupt interface between two stoichiometric slabs in vacuum, at 0 K, with the film strained to the substrate. Indices are on the axes of each space group's standard setting. Each crystal was relaxed beforehand in r²SCAN+rVV10 in VASP. The learned potential PET-MAD ranked its faces and endings, and with D3 chose the arrangement, and but for magnetic metals and some other magnets set the film's thinning and inner displacements and each slab's far face, which DFT holds as they are. r²SCAN+rVV10 in our DFT code (PAW, 480 eV, dipole correction) relaxed up to 6 Å on each side of the interface, and the same atoms of each slab alone, for up to three pairs of endings. The values are those of the pair with the highest work of separation less the cost of its two cuts, which is the potential's less what the bare slabs gain in DFT. Band edges are those of the unstrained bulk crystals in HSE06, plus any spin–orbit shift from r²SCAN in VASP, lined up by the atoms' potentials in each slab's middle, and followed to the interface along any field there.", "check_against_measurements": {"summary": "The valence offsets were compared with published measurements on 103 pairs, whatever face was measured, and the conduction offsets on 40, many of them derived from measured gaps. They were 0.91 and 0.93 eV off (root mean square). Half of the valence offsets were within 0.38 eV, but 19 missed by over 1 eV, and the worst by 3.9 eV. Sorted afterwards, those with a face that is said to be made neutral by a partly filled plane, or with a warning of a field, did no better than predicting no change, and those with a gap of over 6 eV were about 1.2 eV off. The work and the dipole are unchecked. About a fifth of the library was added after this comparison: most of its magnets, ordered alloys and semimetals, every crystal of over 24 atoms, and those with Pr, Nd or a noble gas.", "properties": {"valence offset": {"bar": "missed, with a mean error in a change of 0.92 eV, against a bar of 0.35 and 1.76 for predicting no change", "least_change_taken_as_resolved": "0.95 eV"}, "conduction offset": {"bar": "missed, with a mean error in a change of 0.70 eV, against a bar of 0.35 and 1.42 for predicting no change", "least_change_taken_as_resolved": "0.95 eV"}}}, "warnings": ["Nothing tests how far the two crystals would react in time, or whether this interface could be grown. Other faces, endings or oxygen contents can give very different values."], "caution": "Some of these results are doubtful; see the notes after them.", "substrate": {"formula": "GeSe", "space_group": "Pnma", "lattice_lengths_A": [10.904, 3.785, 4.571], "face": "(100)", "cells_in_the_ending": 1, "outer_planes_before_relaxing": "GeSe, GeSe at 2.6 Å", "on_the_relaxed_bare_face": "each element's outermost atom lies at a depth of 0.0 Å for Ge and 0.2 Å for Se", "hse06_gap_eV": 1.33, "r2scan_rvv10_gap_without_spin_orbit_coupling_eV": 1.04, "spin_orbit_coupling_included": true, "bare_ionisation_energy_eV": 4.96, "bare_electron_affinity_eV": 3.63}, "film": {"formula": "Ag2BaSnSe4", "space_group": "I222", "lattice_lengths_A": [7.139, 7.479, 8.349], "face": "(001)", "cells_in_the_ending": 1, "outer_planes_before_relaxing": "AgSe₂, BaSn at 1.5 Å, AgSe₂ at 3.0 Å", "on_the_relaxed_bare_face": "each element's outermost atom lies at a depth of 0.0 Å for Se, 0.2 Å for Ag, 1.3 Å for Sn and 1.7 Å for Ba", "note": "The lattice lengths are the unstrained crystal's, and the bare levels the strained film's.", "hse06_gap_eV": 0.87, "r2scan_rvv10_gap_without_spin_orbit_coupling_eV": 0.39, "spin_orbit_coupling_included": true, "bare_ionisation_energy_eV": 4.94, "bare_electron_affinity_eV": 4.06}, "fit": "2 cells of Ag₂BaSnSe₄(001) on 6 of GeSe(100), with [010] along [010], in 103.8 Å² and 216 atoms; the film is strained by +1.2% and −4.0% in the plane and +2.0% along its normal", "values": {"valence_offset_eV": 0.19, "conduction_offset_eV": -0.27, "work_of_separation_J_per_m2": 0.3, "shortest_distance_across_A": 2.91, "interface_dipole_eV": 0.17, "alignment": "straddling (type I), with the lower conduction edge in Ag₂BaSnSe₄ and the higher valence edge in Ag₂BaSnSe₄"}, "standard_errors": {}, "definitions": {"valence_offset_eV": "The film's valence edge less the substrate's.", "conduction_offset_eV": "The film's conduction edge less the substrate's.", "work_of_separation_J_per_m2": "The energy to part the interface into two relaxed slabs, with the film still strained.", "shortest_distance_across_A": "The shortest distance between an atom of the substrate and one of the film.", "interface_dipole_eV": "How far joining raises the film's levels against the substrate's, from where a common vacuum level puts them."}, "search": ["the learned potential PET-MAD, with D3's dispersion, relaxed 32 placings, and has a work of separation of 0.30 J/m² for this one", "GeSe ends, before relaxing and in one cell of its face, in GeSe, GeSe at 2.6 Å", "Ag₂BaSnSe₄ ends, before relaxing and in one cell of its face, in AgSe₂, BaSn at 1.5 Å, AgSe₂ at 3.0 Å", "Ag₂BaSnSe₄ is chiral, and the search may have laid it in either hand"], "other_endings": [], "bonding": "shortest distance across 2.91 Å (Ag–Ge, the film's atom first); contacts within 1.17 times their covalent radii and 0.7 Å of both atoms' shortest: Ag–Ge 1.0 per nm² at 2.91 Å, Ag–Se 1.0 per nm² at 3.08 Å", "structure": {"cell_A": [[7.571, 0.0, 0.0], [0.0, 13.713, 0.0], [0.0, 0.0, 67.2]], "symbols": "Ge Se Se Ge Ge Se Se Ge Ge Se Se Ge Ge Se Se Ge Ge Se Se Ge Ge Se Se Ge Ge Se Se Ge Ge Se Se Ge Ge Se Se Ge Ge Se Se Ge Ge Se Se Ge Ge Se Se Ge Ge Se Se Ge Ge Se Se Ge Ge Se Se Ge Ge Se Se Ge Ge Se Se Ge Ge Se Se Ge Ge Se Se Ge Ge Se Se Ge Ge Se Se Ge Ge Se Se Ge Ge Se Se Ge Ge Se Se Ge Ge Se Se Ge Ge Se Se Ge Ge Se Se Ge Ge Se Se Ge Ge Se Se Ge Ge Se Se Ge Ag Se Se Ba Sn Se Se Ag Ag Se Se Ba Sn Se Se Ag Ag Se Se Ba Sn Se Se Ag Ag Se Se Ba Sn Se Se Ag Ag Se Se Ba Sn Se Se Ag Ag Se Se Ba Sn Se Se Ag Ag Se Se Ba Sn Se Se Ag Ag Se Se Ba Sn Se Se Ag Ag Se Se Ba Sn Se Se Ag Ag Se Se Ba Sn Se Se Ag Ag Se Se Ba Sn Se Se Ag Ag Se Se Ba Sn Se Se Ag", "substrate_atoms": 120, "positions_from_the_learned_potential_A": [[2.83, 2.82, 7.63], [0.94, 4.54, 7.84], [2.84, 2.26, 10.1], [0.94, 0.55, 10.32], [2.84, 4.04, 13.14], [0.95, 2.34, 13.41], [2.84, 0.05, 15.64], [0.95, 1.75, 15.91], [2.84, 2.82, 18.6], [0.95, 4.52, 18.86], [2.84, 2.23, 21.09], [0.95, 0.53, 21.36], [2.84, 4.04, 24.05], [0.95, 2.34, 24.32], [2.84, 0.05, 26.55], [0.95, 1.75, 26.81], [2.76, 2.82, 29.66], [0.88, 4.54, 29.89], [2.77, 2.32, 32.14], [0.89, 0.55, 32.35], [2.83, 7.39, 7.63], [0.94, 9.11, 7.84], [2.84, 6.83, 10.1], [0.94, 5.12, 10.32], [2.84, 8.61, 13.14], [0.95, 6.91, 13.41], [2.84, 4.62, 15.64], [0.95, 6.33, 15.91], [2.84, 7.39, 18.6], [0.95, 9.09, 18.86], [2.84, 6.81, 21.09], [0.95, 5.1, 21.36], [2.84, 8.61, 24.05], [0.95, 6.91, 24.32], [2.84, 4.62, 26.55], [0.95, 6.33, 26.81], [2.77, 7.46, 29.61], [0.89, 9.17, 29.86], [2.8, 6.89, 32.14], [0.86, 5.21, 32.32], [2.83, 11.96, 7.63], [0.94, 13.68, 7.84], [2.84, 11.4, 10.1], [0.94, 9.69, 10.32], [2.84, 13.18, 13.14], [0.95, 11.48, 13.41], [2.84, 9.19, 15.64], [0.95, 10.9, 15.91], [2.84, 11.96, 18.6], [0.95, 13.66, 18.86], [2.84, 11.38, 21.09], [0.95, 9.67, 21.36], [2.84, 13.18, 24.05], [0.95, 11.48, 24.32], [2.84, 9.19, 26.55], [0.95, 10.9, 26.81], [2.77, 11.98, 29.73], [0.88, 13.7, 29.86], [2.77, 11.35, 32.22], [0.88, 9.62, 32.37], [6.62, 2.82, 7.63], [4.73, 4.54, 7.84], [6.62, 2.26, 10.1], [4.73, 0.55, 10.32], [6.62, 4.04, 13.14], [4.73, 2.34, 13.41], [6.62, 0.05, 15.64], [4.73, 1.75, 15.91], [6.62, 2.82, 18.6], [4.73, 4.52, 18.86], [6.62, 2.23, 21.09], [4.73, 0.53, 21.36], [6.62, 4.04, 24.05], [4.73, 2.34, 24.32], [6.62, 0.05, 26.55], [4.73, 1.75, 26.81], [6.56, 2.81, 29.71], [4.67, 4.54, 29.85], [6.57, 2.28, 32.21], [4.65, 0.62, 32.46], [6.62, 7.39, 7.63], [4.73, 9.11, 7.84], [6.62, 6.83, 10.1], [4.73, 5.12, 10.32], [6.62, 8.61, 13.14], [4.73, 6.91, 13.41], [6.62, 4.62, 15.64], [4.73, 6.33, 15.91], [6.62, 7.39, 18.6], [4.73, 9.09, 18.86], [6.62, 6.81, 21.09], [4.73, 5.1, 21.36], [6.62, 8.61, 24.05], [4.73, 6.91, 24.32], [6.62, 4.62, 26.55], [4.73, 6.33, 26.81], [6.56, 7.46, 29.47], [4.67, 9.16, 29.71], [6.56, 6.92, 31.94], [4.71, 5.22, 32.3], [6.62, 11.96, 7.63], [4.73, 13.68, 7.84], [6.62, 11.4, 10.1], [4.73, 9.69, 10.32], [6.62, 13.18, 13.14], [4.73, 11.48, 13.41], [6.62, 9.19, 15.64], [4.73, 10.9, 15.91], [6.62, 11.96, 18.6], [4.73, 13.66, 18.86], [6.62, 11.38, 21.09], [4.73, 9.67, 21.36], [6.62, 13.18, 24.05], [4.73, 11.48, 24.32], [6.62, 9.19, 26.55], [4.73, 10.9, 26.81], [6.54, 11.99, 29.71], [4.66, 13.7, 29.97], [6.57, 11.36, 32.21], [4.67, 9.57, 32.28], [1.83, 8.39, 59.45], [3.38, 13.31, 59.56], [0.28, 10.34, 59.57], [5.62, 8.38, 57.9], [1.83, 11.82, 58.22], [0.33, 13.17, 56.64], [3.34, 10.46, 56.64], [1.84, 8.39, 56.5], [5.62, 11.82, 55.32], [7.15, 9.78, 55.26], [4.09, 0.13, 55.26], [1.83, 11.81, 53.81], [5.62, 8.38, 53.81], [4.1, 9.78, 52.34], [7.13, 0.13, 52.33], [5.62, 11.81, 52.31], [1.83, 8.39, 51.05], [3.35, 13.21, 51.02], [0.32, 10.42, 51.02], [5.62, 8.38, 49.55], [1.84, 11.81, 49.55], [0.32, 13.21, 48.08], [3.35, 10.41, 48.08], [1.83, 8.38, 48.05], [5.62, 11.81, 46.79], [7.13, 9.78, 46.77], [4.11, 0.14, 46.77], [1.83, 11.81, 45.3], [5.62, 8.38, 45.29], [4.1, 9.78, 43.82], [7.13, 0.13, 43.82], [5.62, 11.81, 43.79], [1.83, 1.53, 42.53], [3.35, 13.21, 42.51], [0.32, 10.42, 42.51], [5.62, 8.38, 41.04], [1.84, 11.81, 41.03], [0.32, 13.2, 39.55], [3.36, 10.41, 39.56], [1.83, 1.53, 39.53], [5.66, 11.77, 38.18], [7.17, 9.72, 38.13], [4.15, 0.11, 38.28], [1.87, 11.86, 36.91], [5.62, 8.37, 36.63], [4.13, 9.98, 35.34], [7.26, 0.16, 35.38], [5.72, 11.92, 35.08], [1.83, 1.54, 59.45], [3.38, 6.46, 59.56], [0.28, 3.48, 59.57], [5.62, 1.53, 57.9], [1.83, 4.96, 58.22], [0.33, 6.32, 56.64], [3.34, 3.6, 56.64], [1.84, 1.53, 56.5], [5.62, 4.96, 55.32], [7.15, 2.92, 55.26], [4.09, 6.99, 55.26], [1.83, 4.96, 53.81], [5.62, 1.53, 53.81], [4.1, 2.93, 52.34], [7.13, 6.98, 52.33], [5.62, 4.96, 52.31], [1.83, 1.53, 51.05], [3.35, 6.35, 51.02], [0.32, 3.57, 51.02], [5.62, 1.53, 49.55], [1.84, 4.96, 49.55], [0.32, 6.35, 48.08], [3.35, 3.56, 48.08], [1.83, 1.53, 48.05], [5.62, 4.96, 46.79], [7.13, 2.92, 46.77], [4.11, 6.99, 46.77], [1.83, 4.96, 45.3], [5.62, 1.53, 45.29], [4.1, 2.93, 43.82], [7.13, 6.98, 43.82], [5.62, 4.96, 43.79], [1.83, 8.39, 42.53], [3.35, 6.35, 42.51], [0.32, 3.57, 42.51], [5.62, 1.53, 41.04], [1.84, 4.96, 41.03], [0.31, 6.35, 39.56], [3.35, 3.56, 39.56], [1.82, 8.39, 39.53], [5.59, 5.0, 38.19], [7.1, 2.94, 38.27], [4.07, 7.05, 38.16], [1.81, 4.91, 36.92], [5.62, 1.52, 36.75], [3.98, 2.86, 35.39], [7.1, 6.76, 35.34], [5.48, 4.85, 35.11]], "relaxed_positions_A": [[2.83, 2.82, 7.63], [0.94, 4.54, 7.84], [2.84, 2.26, 10.1], [0.94, 0.55, 10.32], [2.84, 4.04, 13.14], [0.95, 2.34, 13.41], [2.84, 0.05, 15.64], [0.95, 1.75, 15.91], [2.84, 2.82, 18.6], [0.95, 4.52, 18.86], [2.84, 2.23, 21.09], [0.95, 0.53, 21.36], [2.84, 4.04, 24.05], [0.95, 2.34, 24.32], [2.84, 0.05, 26.55], [0.95, 1.75, 26.81], [2.79, 2.82, 29.62], [0.9, 4.54, 29.88], [2.77, 2.32, 32.1], [0.91, 0.55, 32.33], [2.83, 7.39, 7.63], [0.94, 9.11, 7.84], [2.84, 6.83, 10.1], [0.94, 5.12, 10.32], [2.84, 8.61, 13.14], [0.95, 6.91, 13.41], [2.84, 4.62, 15.64], [0.95, 6.33, 15.91], [2.84, 7.39, 18.6], [0.95, 9.09, 18.86], [2.84, 6.81, 21.09], [0.95, 5.1, 21.36], [2.84, 8.61, 24.05], [0.95, 6.91, 24.32], [2.84, 4.62, 26.55], [0.95, 6.33, 26.81], [2.8, 7.45, 29.6], [0.91, 9.16, 29.84], [2.81, 6.88, 32.14], [0.87, 5.22, 32.32], [2.83, 11.96, 7.63], [0.94, 13.68, 7.84], [2.84, 11.4, 10.1], [0.94, 9.69, 10.32], [2.84, 13.18, 13.14], [0.95, 11.48, 13.41], [2.84, 9.19, 15.64], [0.95, 10.9, 15.91], [2.84, 11.96, 18.6], [0.95, 13.66, 18.86], [2.84, 11.38, 21.09], [0.95, 9.67, 21.36], [2.84, 13.18, 24.05], [0.95, 11.48, 24.32], [2.84, 9.19, 26.55], [0.95, 10.9, 26.81], [2.8, 11.97, 29.71], [0.89, 13.69, 29.84], [2.79, 11.34, 32.2], [0.89, 9.62, 32.34], [6.62, 2.82, 7.63], [4.73, 4.54, 7.84], [6.62, 2.26, 10.1], [4.73, 0.55, 10.32], [6.62, 4.04, 13.14], [4.73, 2.34, 13.41], [6.62, 0.05, 15.64], [4.73, 1.75, 15.91], [6.62, 2.82, 18.6], [4.73, 4.52, 18.86], [6.62, 2.23, 21.09], [4.73, 0.53, 21.36], [6.62, 4.04, 24.05], [4.73, 2.34, 24.32], [6.62, 0.05, 26.55], [4.73, 1.75, 26.81], [6.58, 2.81, 29.69], [4.69, 4.53, 29.85], [6.59, 2.27, 32.2], [4.65, 0.62, 32.45], [6.62, 7.39, 7.63], [4.73, 9.11, 7.84], [6.62, 6.83, 10.1], [4.73, 5.12, 10.32], [6.62, 8.61, 13.14], [4.73, 6.91, 13.41], [6.62, 4.62, 15.64], [4.73, 6.33, 15.91], [6.62, 7.39, 18.6], [4.73, 9.09, 18.86], [6.62, 6.81, 21.09], [4.73, 5.1, 21.36], [6.62, 8.61, 24.05], [4.73, 6.91, 24.32], [6.62, 4.62, 26.55], [4.73, 6.33, 26.81], [6.59, 7.46, 29.42], [4.68, 9.16, 29.7], [6.58, 6.91, 31.9], [4.73, 5.21, 32.29], [6.62, 11.96, 7.63], [4.73, 13.68, 7.84], [6.62, 11.4, 10.1], [4.73, 9.69, 10.32], [6.62, 13.18, 13.14], [4.73, 11.48, 13.41], [6.62, 9.19, 15.64], [4.73, 10.9, 15.91], [6.62, 11.96, 18.6], [4.73, 13.66, 18.86], [6.62, 11.38, 21.09], [4.73, 9.67, 21.36], [6.62, 13.18, 24.05], [4.73, 11.48, 24.32], [6.62, 9.19, 26.55], [4.73, 10.9, 26.81], [6.55, 11.99, 29.69], [4.68, 13.7, 29.96], [6.57, 11.36, 32.19], [4.68, 9.58, 32.26], [1.83, 8.39, 59.44], [3.38, 13.31, 59.55], [0.28, 10.33, 59.56], [5.62, 8.38, 57.89], [1.84, 11.81, 58.21], [0.34, 13.17, 56.63], [3.34, 10.45, 56.63], [1.84, 8.38, 56.48], [5.63, 11.81, 55.31], [7.15, 9.77, 55.25], [4.1, 0.13, 55.25], [1.84, 11.81, 53.8], [5.62, 8.38, 53.79], [4.11, 9.78, 52.32], [7.14, 0.12, 52.32], [5.62, 11.81, 52.29], [1.84, 8.38, 51.03], [3.35, 13.2, 51.01], [0.33, 10.42, 51.01], [5.62, 8.38, 49.54], [1.84, 11.81, 49.54], [0.32, 13.2, 48.07], [3.35, 10.41, 48.06], [1.83, 8.38, 48.04], [5.62, 11.81, 46.78], [7.14, 9.77, 46.75], [4.11, 0.13, 46.75], [1.84, 11.81, 45.28], [5.62, 8.38, 45.28], [4.11, 9.78, 43.81], [7.14, 0.12, 43.81], [5.62, 11.81, 43.78], [1.84, 1.52, 42.52], [3.35, 13.2, 42.5], [0.33, 10.42, 42.5], [5.62, 8.38, 41.03], [1.84, 11.81, 41.02], [0.32, 13.2, 39.56], [3.36, 10.41, 39.56], [1.83, 1.52, 39.51], [5.66, 11.76, 38.16], [7.17, 9.72, 38.12], [4.16, 0.1, 38.27], [1.86, 11.85, 36.89], [5.63, 8.36, 36.62], [4.12, 9.96, 35.31], [7.25, 0.15, 35.36], [5.72, 11.89, 35.09], [1.83, 1.53, 59.44], [3.38, 6.45, 59.55], [0.28, 3.47, 59.56], [5.62, 1.52, 57.89], [1.84, 4.95, 58.21], [0.34, 6.31, 56.63], [3.34, 3.6, 56.63], [1.84, 1.52, 56.48], [5.63, 4.95, 55.31], [7.15, 2.92, 55.25], [4.1, 6.98, 55.25], [1.84, 4.95, 53.8], [5.62, 1.52, 53.79], [4.11, 2.92, 52.32], [7.14, 6.98, 52.32], [5.62, 4.95, 52.29], [1.84, 1.52, 51.03], [3.35, 6.34, 51.01], [0.33, 3.56, 51.01], [5.62, 1.52, 49.54], [1.84, 4.95, 49.54], [0.32, 6.35, 48.07], [3.35, 3.55, 48.06], [1.83, 1.52, 48.04], [5.62, 4.95, 46.78], [7.14, 2.91, 46.75], [4.11, 6.99, 46.75], [1.84, 4.95, 45.28], [5.62, 1.52, 45.28], [4.11, 2.92, 43.81], [7.14, 6.98, 43.81], [5.62, 4.95, 43.78], [1.84, 8.38, 42.52], [3.35, 6.34, 42.5], [0.33, 3.56, 42.5], [5.62, 1.52, 41.03], [1.84, 4.95, 41.02], [0.31, 6.34, 39.56], [3.36, 3.56, 39.56], [1.83, 8.38, 39.52], [5.59, 4.99, 38.17], [7.09, 2.94, 38.25], [4.07, 7.03, 38.14], [1.81, 4.91, 36.89], [5.62, 1.51, 36.74], [3.98, 2.85, 35.37], [7.1, 6.76, 35.31], [5.48, 4.85, 35.08]], "largest_force_eV_per_A": 0.031}, "notes_on_the_results": {"warnings": ["The calculated cell of GeSe differs in shape from its measured one by over 5%, so the fit and the strains may not be the real crystal's."]}, "run_times": ["structure search with the learned potential PET-MAD and D3 (216 atoms): 215 s on 16 vCPUs (Intel Xeon).", "r²SCAN+rVV10 potentials and edges of a bulk crystal in our DFT code, 2 runs (8 atoms): 7 to 8 s each on 16 vCPUs (AMD EPYC).", "HSE06 band edges of a bulk crystal in our DFT code, 2 runs (8 atoms): 10 to 16 s each on 16 vCPUs (AMD EPYC).", "r²SCAN+rVV10 relaxation of a slab in our DFT code, 3 runs (96 to 216 atoms): 200 to 696 s each on 16 vCPUs (Intel Xeon).", "r²SCAN+rVV10 single point of a slab in our DFT code (216 atoms): 712 s on 60 vCPUs (Intel Xeon).", "r²SCAN+rVV10 single point of a slab in our DFT code, 2 runs (96 to 120 atoms): 115 to 134 s each on 16 vCPUs (AMD EPYC)."]}